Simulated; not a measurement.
{"formula": "Cu2NiF5", "space_group": "Cmcm", "property": "relaxed structure and formation energy", "method": {"name": "r²SCAN", "program": "dft", "known_error": "On oxides and halides in our tests, it missed measured formation enthalpies by 0.07 eV per atom and volumes by 1% on average. Its competing phases and elements may have used any of our builds. Put on one zero, their energies agreed within 0.13 meV per atom in nine of ten, but about one magnetic run in fifty ended in another state."}, "notes": ["A learned potential took the relaxation's first steps, and DFT finished it. No distortion of lower symmetry was looked for, except any that an order of spins or orbitals brings, so the crystal may be unstable against one.", "The hull is built from a list of measured and predicted phases of these elements, in the same method. Most of those were relaxed by a learned potential and then loosely by DFT, which in a few left the potential's cell as it was.", "In our tests the cohesive energies of 22 transition metals missed by 0.4 eV per atom on average, and a compound carries its elements' errors in proportion.", "The states at the Fermi level are averaged over about 0.1 eV.", "A label such as F1 counts that element's sites, in the structure's order.", "The formation energy is relative to fcc Cu, ferromagnetic fcc Ni and F₂ molecules.", "Our list of phases has no other structure of this formula, so none was compared.", "Without a U, r²SCAN can turn an insulating oxide or halide with moments into a metal.", "r²SCAN can give a metal moments that are too large, or that the real one lacks, and can choose the wrong order."], "caution": "Some of these results are doubtful; see the notes after them.", "structure": {"cell": {"a": 3.984, "b": 10.268, "c": 9.987}, "sites": [["Cu", "8f", 0, 0.1353, 0.0776], ["Ni", "4c", 0, 0.7951, 0.25], ["F", "4c", 0, 0.2517, 0.25], ["F", "8f", 0, 0.0734, 0.6107], ["F", "8f", 0, 0.3384, 0.5982]], "relaxed_in": "r²SCAN", "before_relaxation": {"source": "a calculated one from the Alexandria database", "space_group": "Cmcm", "cell": {"a": 4.019, "b": 10.465, "c": 10.127}, "sites": [["Cu", "8f", 0, 0.134, 0.078], ["Ni", "4c", 0, 0.7961, 0.25], ["F", "4c", 0, 0.2514, 0.25], ["F", "8f", 0, 0.0737, 0.6105], ["F", "8f", 0, 0.3379, 0.5997]]}}, "values": {"formation_energy_eV_per_atom": -1.755, "energy_above_hull_meV_per_atom": 122, "cohesive_energy_eV_per_atom": 3.86, "band_gap_eV": 0.0, "states_at_fermi_level_per_eV_per_atom": 0.33, "unenhanced_sommerfeld_coefficient_mJ_per_K2_per_mol_of_atoms": 0.78, "density_g_per_cm3": 4.57, "volume_Å3_per_atom": 12.77, "magnetic_order": "antiferromagnetic", "kind_of_order_is_decided_in_this_method": false, "net_moment_μB_per_formula_unit": 0.0, "dimensions_of_bonding": 3, "is_polar": false, "nearest_neighbours_Å": {"Ni–F": 1.94, "Cu–F": 1.99}, "neighbours": {"Cu": "6 F (5 at 1.99 to 2.17 and 1 at 2.73 Å)", "Ni": "6 F (2 at 1.94 and 4 at 2.04 Å) [NiF₆ octahedron, angles 82 to 99°]", "F1": "2 Ni at 2.04 Å and 2 Cu at 2.10 Å", "F2": "1 Ni at 1.94 Å and 2 Cu at 1.99 and 2.17 Å", "F3": "3 Cu (2 at 2.02 and 1 at 2.73 Å) and 1 Ni at 2.04 Å"}, "shortest_distances_of_other_pairs_Å": {"Cu–Ni": 3.1, "Cu–Cu": 3.18, "Ni–Ni": 3.98}, "lowest_mixture_of_other_formulas": [{"formula": "CuF2", "space_group": "P2_1/c", "share_of_atoms": 0.562, "formation_energy_eV_per_atom": -1.833, "structure_is_from": "the Materials Project"}, {"formula": "NiF2", "space_group": "P4_2/mnm", "share_of_atoms": 0.375, "formation_energy_eV_per_atom": -2.256, "structure_is_from": "the Materials Project"}, {"formula": "Cu", "share_of_atoms": 0.062}], "energy_above_that_mixture_meV_per_atom": 122}, "notes_on_the_results": {"notes": ["Through its 6 F, Cu shares edges with 3 Cu and 3 Ni, and corners with 3 Cu (Cu–F–Cu 110 to 161°) and 1 Ni. Through its 6 F, Ni shares edges with 6 Cu, and corners with 2 Cu and 2 Ni (Ni–F–Ni 155°).", "The magnetic order is undecided, since the lowest states are too close to rank with confidence."]}, "run_times": {"relaxation_and_ground_state": ["The learned potential PET-OMat, first guess at the structure, which DFT may not use (16 atoms): 9 s on 4 vCPUs (AMD EPYC).", "r²SCAN single point, 2 runs (16 atoms): 24 s (180 k-points, light settings) and 27 s (48 k-points, spin-polarised) on 4 vCPUs (Intel Xeon).", "r²SCAN single point, 29 runs (spin-polarised): from 10 s (16 atoms, 180 k-points, light settings) to 71 s (16 atoms, 450 k-points) on 16 vCPUs, summing to 11 min.", "r²SCAN relaxation (16 atoms, 180 k-points, spin-polarised, 6 steps): 20 s on 16 vCPUs (AMD EPYC).", "r²SCAN single point with band energies (16 atoms, 450 k-points, bands at 242 k-points, spin-polarised): 58 s on 16 vCPUs (AMD EPYC).", "Together these used 3.3 vCPU-hours."]}}